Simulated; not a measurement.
{"series": "Knocking the modifier's own atom off bare W(110), along the normal (3 in the cell, or 3.5 per nm²)", "what_changes": "the modifier, and with it the site", "about": "These values are gathered from the members' own records, and the series may have further members that aren't given here. A pair of members is compared in the methods that have both. The methods disagree on it if two put it in opposite orders, each by more than any stated margin, and it's otherwise too close to tell if one is within that margin. Signs are counted likewise. A percentage is null where the mean size is within the margin. Agreement between methods doesn't show that they're right.", "quantities": [{"quantity": "the least kick that takes it off, in eV", "methods_and_checks": ["Molecular dynamics in r²SCAN in VASP, on few k-points, with each threshold found to within 3%. Where surfaces are compared, each has one site, chosen for its few bonds to the host, and beside a foreign atom if any is. It needn't be the easiest site. A group's atoms all get the same velocity, and the threshold for a recoil of just one of them could be quite different. A sample was searched again in other functionals. Three thresholds in r²SCAN were checked against electron-beam damage. A threshold's largest part is the energy to free an atom, which was checked by 24 elements' cohesive energies, without zero-point or spin–orbit terms. In r²SCAN those are a mean of 0.36 eV (6%) off, and the differences between elements 0.51 eV (25%), of which 94% have the right sign. The three thresholds meet the marks that were set beforehand, but those differences miss theirs, of 20%, so a comparison between elemental solids is rough."], "members": [{"member": "added Cl: Cl from atom 60, with 3 bonds to W", "r²SCAN": 4.36}, {"member": "added F: F from atom 60, with 2 bonds to W", "r²SCAN": 5.32}, {"member": "added H: H from atom 60, with 3 bonds to W", "r²SCAN": 3.26}, {"member": "added O: O from atom 60, with 3 bonds to W", "r²SCAN": 7.59}]}, {"quantity": "the frozen removal energy, in eV", "methods_and_checks": ["In VASP, on few k-points. The energy to take the kicked atoms far away with every atom frozen, theirs and the slab's, as single points on the r²SCAN structure. The slab and the free atoms are each neutral, and each the lowest that a few starting spins led to. The other methods start from r²SCAN's electronic states, and only rVV10 has long-range dispersion. Nothing relaxes, so it's more than a desorption energy. It can't be measured."], "members": [{"member": "added Cl: Cl from atom 60, with 3 bonds to W", "r²SCAN": 4.28, "r²SCAN+rVV10": 4.47, "PBEsol": 4.64, "RPBE": 3.77}, {"member": "added F: F from atom 60, with 2 bonds to W", "r²SCAN": 5.26, "r²SCAN+rVV10": 5.34, "PBEsol": 5.58, "RPBE": 4.81}, {"member": "added H: H from atom 60, with 3 bonds to W", "r²SCAN": 3.23, "r²SCAN+rVV10": 3.27, "PBEsol": 3.31, "RPBE": 2.96}, {"member": "added O: O from atom 60, with 3 bonds to W", "r²SCAN": 7.49, "r²SCAN+rVV10": 7.59, "PBEsol": 8.07, "RPBE": 6.99}], "agreement": {"margin": 0.1, "all methods": {"on_each_member's_sign": {"agree": 4, "disagree": 0}, "on_each_pair's_order": {"agree": 6, "disagree": 0}}, "r²SCAN+rVV10 against r²SCAN": {"on_each_member's_sign": {"agree": 4, "disagree": 0}, "on_each_pair's_order": {"agree": 6, "disagree": 0}, "mean_difference": 0.102, "mean_absolute_difference_as_percent_of_the_mean_size": 2.0, "mean_absolute_difference_in_changes_between_members_as_percent_of_their_mean_size": 3.4}, "PBEsol against r²SCAN": {"on_each_member's_sign": {"agree": 4, "disagree": 0}, "on_each_pair's_order": {"agree": 6, "disagree": 0}, "mean_difference": 0.335, "mean_absolute_difference_as_percent_of_the_mean_size": 6.6, "mean_absolute_difference_in_changes_between_members_as_percent_of_their_mean_size": 11.2}, "RPBE against r²SCAN": {"on_each_member's_sign": {"agree": 4, "disagree": 0}, "on_each_pair's_order": {"agree": 6, "disagree": 0}, "mean_difference": -0.433, "mean_absolute_difference_as_percent_of_the_mean_size": 8.5, "mean_absolute_difference_in_changes_between_members_as_percent_of_their_mean_size": 5.6}}}]}